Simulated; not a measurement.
{"formula": "Ag6Au5Sb", "space_group": "Immm", "property": "Mössbauer parameters", "of": {"nucleus": "121Sb"}, "method": {"name": "r²SCAN", "program": "dft", "known_error": "In our tests its isomer shifts missed 16 measured ones by 0.5 mm/s on average, and its quadrupole couplings missed 83 measured ones of various elements, three of them Sb's, by 10% in the median."}, "notes": ["The parameters are for atoms at rest. Velocities are for the γ ray of 37.13 keV. The coupling is eQVzz, for the ground level's tabulated quadrupole moment Q of −543 mb (Stone, IAEA, INDC(NDS)-0833, 2021).", "The isomer shift is against InSb, from the density at the nucleus by a straight line that is fitted to the measured shifts of 16 sites. In our tests that line put InSb itself at +0.47 mm/s, and not at zero. How well it ranks similar crystals hasn't been tested.", "Spin–orbit coupling is left out, which can move the gradients at and beside Au and Sb. In our tests it moved some heavy elements' by next to nothing, and Bi's in Bi₂Se₃ by over half."], "caution": "Some of these results are doubtful; see the notes after them.", "structure": {"cell": {"a": 4.148, "b": 8.415, "c": 12.383}, "sites": [["Ag", "4g", 0, 0.2413, 0], ["Ag", "8l", 0, 0.2543, 0.3309], ["Au", "2b", 0, 0.5, 0.5], ["Au", "4i", 0, 0, 0.1663], ["Au", "4j", 0.5, 0, 0.3302], ["Sb", "2c", 0.5, 0.5, 0]], "relaxed_in": "r²SCAN", "starting_structure": "a calculated one from the Alexandria database"}, "values": {"sites": {"Sb": {"isomer_shift_mm_per_s": -1.98, "quadrupole_coupling_mm_per_s": 2.18, "Vzz_1e21_V_per_m2": -4.96, "asymmetry": 0.23, "Vzz_axis": "along b"}}}, "ground_state": {"method": "r²SCAN", "program": "dft", "energy_above_hull_meV_per_atom": 39, "magnetic_order": "none"}, "notes_on_the_results": {"notes": ["At Sb, a coarser mesh of k-points changes the quadrupole coupling by 0.30 mm/s.", "By Löwdin's projections, Sb's valence shell holds 1.84 s and 3.76 p electrons, of which the p orbital along the axis of Vzz holds 1.30 electrons, and the two across it 1.23 each on average. These counts move charge from anions to cations, so they compare only between sites with like neighbours, and to about 0.03 electron. In our tests an imbalance of under 0.2 electron followed the gradient poorly. In a few test crystals an s electron was worth about −19 mm/s of shift, and a p electron +1."]}, "run_times": {"this_property": ["r²SCAN single point with electric field gradients (12 atoms, 864 k-points): 23 s on 16 vCPUs (AMD EPYC).", "r²SCAN single point with electric field gradients (12 atoms, 400 k-points): 42 s on 4 vCPUs (AMD EPYC).", "r²SCAN single point (12 atoms, 400 k-points): 52 s on 4 vCPUs (AMD EPYC).", "Together these used 12 vCPU-minutes."]}}